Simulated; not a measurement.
{"molecule": "GeCl(NH2)2", "what": "The cross section and rate for the ionisation of diamidochlorogermanium by electrons, with its polarisability, in the gas", "formula": "H4ClGeN2", "ligands": {"NH2": "amido"}, "about": "Each species is calculated as one molecule in vacuum, in its lowest form found. Molecules are chosen to fill series, and some have never been made.", "series": ["The ions of MCl(NH2)2, in the gas", "The ions of Ge(NH2)2X, in the gas", "The ions of GeClX2, in the gas", "The ions of GeClₙ(NH2)2, in the gas", "The ions of GeCl₃₋ₙ(NH2)ₙ, in the gas", "The ions of GeCl(NH2)ₙ, in the gas"], "method": {"structure": "The lowest form found of the neutral, a doublet, from starts that the learned potential OrbMol-v2 proposed. It was relaxed in ωB97X-D3(BJ), in PySCF.", "cross_section": "The binary-encounter-Bethe (BEB) model of Kim and Rudd (Phys. Rev. A 50, 3954), a formula with no fitted constant, on the binding and kinetic energies of Hartree–Fock orbitals from PySCF 2.15.1. Those are in def2-TZVP. The level with the largest share (95%) of the orbital that ωB97X-D3(BJ)'s ion lacks is moved to ωB97M-V's vertical ionisation energy, as is any that lies above that, and the others keep Hartree–Fock's energies, which are often too deep. The rates depend strongly on those levels, so they're rougher than the peak. It's the total over all the ions that a collision gives, but leaves out excitation followed by autoionisation. Orbitals of like energies are listed together. Atoms beyond Ne have that basis uncontracted, and SBKJC core potentials, after Huo and Kim (Chem. Phys. Lett. 319, 576). Ionisation from those cores is left out.", "on_G₀W₀'s_levels": "The same sum, on ωB97X-D3(BJ)'s orbitals in that basis, with their binding energies from PySCF's G₀W₀ (density-fitted, by analytic continuation), and with no level moved. Each estimates a band of the photoelectron spectrum, without spin–orbit coupling, though beyond about 20 eV a real band often breaks up into satellites. Levels that DFT puts deeper than 40 eV only keep DFT's energies, and are marked so. A level's make-up is Löwdin's, in the free atoms' orbitals. Each spin has levels of its own, which only roughly stand for the ion's multiplets.", "dipole_and_polarisability": "ωB97M-V without its VV10 term, in PySCF, with all electrons in x2c-TZVPPall and diffuse functions. The polarisability is the electronic part alone, from the dipole in small static fields."}, "checks_against_measurements": ["On 13 measured peak cross sections of main-group molecules (etchants, CO2 and halides of Si, Ga, Ge and Sn), BEB on Hartree–Fock's levels is off by a mean of 1.54 Å² (20.6%), and it misses the limits that were set beforehand (20% in values, 50% in their differences, and 85% of those with the right sign). Its mean signed error is -9.8%, and its largest is 3.71 Å². Its differences between related molecules are 38% off, and 10 of the 11 that are clearly not zero have the right sign. On those 13, BEB on G₀W₀'s levels is off by 22.7%, and misses the limits too. On 7 more (alcohols, oxides of nitrogen and C2H2), which are too few to judge, the two are off by 12.5% and 20.6%, or 16.1% and 19.5% with a rough value for SiMe4.", "The rates, and the cross sections away from the peak, aren't checked.", "On 240 measured photoelectron bands up to 20 eV, of 50 small closed-shell molecules with no metal (matched in order), G₀W₀ is off by a mean of 0.24 eV (1.6%) and at most 1.0 eV, which passes the limit of 3% that was set beforehand. On 58 measured first bands of closed shells, many with heavy atoms, G₀W₀ is off by a mean of 0.15 eV (1.3%) and at most 0.5 eV, which passes the limit of 3% that was set beforehand. Radicals' aren't checked.", "On 16 measured polarisabilities (of hydrides, halides, three metallocenes and OsO4), ωB97M-V is off by a mean of 0.31 Å³ (3.6%), which passes the limit of 6% that was set beforehand, as do its trends. It had no case like this one, so this counts as unchecked."], "vertical_ionisation_energy_eV": {"ωB97M-V": 8.35, "PBE0-D3(BJ)": 8.32, "r²SCAN-D4": 8.29, "B2GP-PLYP-D3(BJ)": 8.27, "CCSD(T)": 8.27}, "Hartree–Fock_orbitals_[binding_eV,kinetic_eV,electrons]": [[9.3, 26.0, 1, "moved to the ionisation energy"], [11.2, 36.2, 2], [11.4, 37.7, 1], [12.2, 24.1, 1], [12.2, 30.2, 1], [12.5, 25.9, 2], [13.3, 28.3, 1], [13.9, 26.7, 1], [14.6, 27.4, 1], [14.6, 37.0, 1], [15.2, 37.9, 1], [17.8, 34.6, 2], [18.1, 34.1, 2], [18.8, 26.2, 1], [19.7, 23.7, 1], [28.9, 15.7, 2], [30.6, 49.6, 2], [31.4, 44.9, 2], [423.3, 601.9, 4]], "BEB_cross_section_Å²": {"10 eV": 0.194, "12 eV": 0.514, "15 eV": 1.8, "20 eV": 4.28, "30 eV": 7.83, "50 eV": 10.7, "70 eV": 11.3, "100 eV": 10.9, "200 eV": 8.55, "500 eV": 4.96, "1000 eV": 2.99}, "its_peak": {"eV": 72, "Å²": 11.3}, "BEB_rate_coefficient_for_Maxwellian_electrons_m³_per_s": {"kT = 2 eV": {"value": 3.4e-16, "with_the_methods'_highest_and_lowest_ionisation_energies": [3.4e-16, 3.6e-16]}, "kT = 3 eV": {"value": 2.5e-15, "with_the_methods'_highest_and_lowest_ionisation_energies": [2.5e-15, 2.6e-15]}, "kT = 5 eV": {"value": 1.6e-14, "with_the_methods'_highest_and_lowest_ionisation_energies": [1.6e-14, 1.6e-14]}, "kT = 10 eV": {"value": 8e-14, "with_the_methods'_highest_and_lowest_ionisation_energies": [8e-14, 8e-14]}}, "on_G₀W₀'s_levels": {"G₀W₀_levels_[binding_eV,kinetic_eV,electrons,make-up]": [[8.5, 28.1, 1, "31% Ge 4p, 27% N 2p"], [10.3, 39.8, 2, "79% N 2p"], [10.5, 34.9, 1, "63% N 2p, 28% Cl 3p"], [11.2, 33.5, 1, "47% Cl 3p, 47% N 2p"], [11.5, 25.0, 2, "88% Cl 3p"], [11.8, 24.5, 1, "65% Cl 3p, 20% N 2p"], [12.2, 26.1, 1, "43% Cl 3p, 33% N 2p"], [13.2, 26.9, 1, "54% Cl 3p, 23% N 2p"], [13.6, 27.6, 1, "51% Cl 3p, 24% N 2p"], [13.7, 38.1, 1, "68% N 2p"], [14.1, 38.6, 1, "69% N 2p"], [16.8, 35.1, 3, "64% N 2p, 30% H 1s"], [17.1, 35.0, 1, "64% N 2p, 30% H 1s"], [17.5, 25.4, 1, "49% N 2p, 28% Ge 4s"], [17.9, 23.9, 1, "45% N 2p, 34% Ge 4s"], [24.5, 16.5, 2, "82% Cl 3s"], [26.6, 50.5, 2, "62% N 2s, 27% H 1s"], [27.2, 44.5, 2, "56% N 2s, 24% H 1s"], [392.0, 601.4, 4, "100% N 1s", "DFT's"]], "BEB_cross_section_Å²": {"10 eV": 0.155, "12 eV": 0.73, "15 eV": 2.4, "20 eV": 5.25, "30 eV": 9.16, "50 eV": 12.2, "70 eV": 12.7, "100 eV": 12.2, "200 eV": 9.43, "500 eV": 5.43, "1000 eV": 3.26}, "its_peak": {"eV": 69, "Å²": 12.7}, "BEB_rate_coefficient_for_Maxwellian_electrons_m³_per_s": {"kT = 2 eV": 4.2e-16, "kT = 3 eV": 3.2e-15, "kT = 5 eV": 1.9e-14, "kT = 10 eV": 9.4e-14}, "agreement": "Its first level, at 8.54 eV, is 2% above ωB97M-V's vertical ionisation energy. Its peak is 12% above that on Hartree–Fock's levels, and its rate at kT = 3 eV is 25% above theirs."}, "in_ωB97M-V": {"dipole_moment_D": 2.0, "mean_polarisability_Å³": 10.1}, "atoms_in_ωB97X-D3(BJ)_Å": "Ge 0.000 0.000 0.000; Cl -1.258 1.769 -0.268; N 1.087 0.457 1.399; H 0.626 0.874 2.196; H 1.735 -0.259 1.700; N 1.168 -0.303 -1.377; H 1.841 0.443 -1.507; H 0.748 -0.547 -2.263", "run_times": ["ωB97X-D3(BJ) relaxations of a neutral species, with its vibrations, and its single points in four functionals and with spin–orbit coupling, and its ions at that structure, its Hartree–Fock orbitals and its dipole in small fields, in PySCF (8 atoms): 726 s on 4 vCPUs (AMD EPYC).", "ωB97X-D3(BJ) single points of a neutral and its cation, with the neutral's Hartree–Fock orbitals and G0W0 levels, in PySCF (8 atoms): 54 s on 4 vCPUs (Intel Xeon)."]}